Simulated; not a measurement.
{"material": "amorphous Si₄₄Ge₁₆Se₂₆Te₁₄", "nominal_atomic_percent": {"Ge": 16.0, "Se": 26.0, "Si": 44.0, "Te": 14.0}, "how_its_cells_were_made": "A learned potential (a NEP) cooled 6 melts of about 100 atoms (starting temperature 1200 K) at 0.7 K/ps, under 0.3 GPa, and another, PET-MAD, annealed them. VASP, in r²SCAN+rVV10 without spin, then relaxed each glass's atoms and volume at 0 K. The melts were cooled under a load, which was chosen to bring six trial glasses near their measured densities. So fast a quench leaves more disorder than a real glass has, and the composition may really crystallise or unmix.", "cell": "Number 3 of 6. One cell's values scatter about the glass's.", "atoms_in_the_cell": {"Ge": 16, "Se": 26, "Si": 44, "Te": 14}, "structure": {"method": "A learned potential's quench, last relaxed in r²SCAN+rVV10 by our DFT code.", "cubic_cell_side_angstrom": 13.841, "positions_angstrom": {"Ge": [[3.86, 5.3, 10.21], [11.93, 11.19, 0.38], [13.79, 10.92, 7.28], [10.51, 8.19, 2.2], [1.36, 2.04, 11.19], [7.82, 5.25, 0.98], [4.06, 2.72, 13.73], [7.51, 5.46, 3.51], [2.56, 4.69, 0.09], [0.95, 6.39, 6.9], [1.14, 9.88, 9.34], [2.04, 5.74, 11.8], [9.63, 12.88, 10.55], [2.64, 9.9, 11.62], [0.64, 4.61, 8.7], [10.12, 0.56, 8.74]], "Se": [[7.52, 8.92, 7.7], [7.07, 13.66, 2.14], [0.64, 0.36, 5.3], [10.07, 11.09, 6.76], [7.85, 3.13, 4.23], [12.18, 7.96, 5.6], [8.98, 2.34, 7.57], [4.85, 8.98, 10.8], [7.79, 13.67, 5.88], [10.89, 10.12, 12.3], [7.24, 10.4, 4.19], [8.77, 9.74, 1.66], [2.43, 8.18, 7.97], [4.08, 13.27, 11.91], [10.5, 3.09, 1.56], [12.31, 4.16, 12.3], [2.3, 13.58, 8.21], [4.94, 8.04, 5.49], [7.22, 11.48, 13.11], [4.88, 11.54, 6.93], [8.85, 7.21, 10.31], [1.96, 7.45, 2.98], [13.59, 7.43, 13.7], [10.78, 0.77, 4.59], [5.7, 1.04, 8.3], [13.34, 8.29, 10.22]], "Si": [[12.36, 11.29, 3.77], [7.11, 2.12, 2.32], [11.56, 1.3, 0.59], [13.6, 1.62, 1.7], [7.71, 5.21, 9.83], [2.0, 10.29, 0.15], [3.44, 6.31, 1.62], [7.96, 1.57, 12.64], [4.84, 2.54, 2.14], [5.83, 7.37, 7.52], [4.23, 7.46, 9.25], [2.41, 13.06, 2.51], [0.41, 4.21, 11.05], [12.77, 3.32, 7.69], [1.21, 0.04, 0.72], [12.5, 9.61, 2.14], [8.25, 13.38, 0.16], [11.7, 1.93, 12.17], [9.68, 1.78, 11.01], [13.23, 0.87, 10.79], [2.79, 1.71, 9.36], [10.47, 13.05, 1.04], [5.95, 4.84, 11.36], [12.85, 1.53, 4.04], [8.85, 9.83, 13.25], [5.83, 2.56, 12.02], [0.74, 12.2, 4.0], [0.29, 11.95, 13.56], [2.87, 3.86, 8.53], [4.75, 1.11, 10.43], [6.6, 12.87, 7.7], [8.28, 7.64, 12.49], [2.63, 0.99, 12.93], [11.98, 10.26, 5.82], [12.47, 1.11, 8.55], [0.75, 8.74, 1.43], [10.48, 12.66, 3.4], [6.19, 9.86, 6.12], [8.83, 11.85, 4.96], [6.46, 6.31, 13.16], [8.42, 2.99, 0.6], [0.11, 13.39, 7.5], [1.09, 7.94, 11.85], [9.38, 3.58, 9.45]], "Te": [[4.94, 7.95, 0.5], [2.97, 4.7, 6.2], [1.8, 10.49, 5.45], [3.84, 11.21, 1.66], [12.66, 3.79, 5.16], [7.3, 11.91, 9.9], [3.69, 1.03, 3.81], [4.79, 4.88, 3.26], [0.71, 3.96, 1.86], [13.59, 12.24, 11.07], [9.89, 7.25, 4.54], [10.1, 6.44, 0.16], [11.21, 5.11, 8.64], [6.83, 5.08, 7.44]]}}, "density": {"method": "The volume that VASP's r²SCAN+rVV10 gave after the learned potential's quench.", "known_error": "It was about 4% under the measured density in 32 chalcogenide glasses and films.", "g_per_cm3": 3.91}, "thermal_conductivity": {"method": "Calculated by the harmonic theory of Allen and Feldman, in r²SCAN+rVV10 without spin, by our plane-wave PAW DFT code. That relaxed the cell's atoms again at its volume, to 0.003 eV/Å, and found its force constants by perturbation theory, at 300 eV and Γ. They were interpolated to 4×4×4 wavevectors, with the long-ranged forces of the Born charges. A mode's diffusivity sums its couplings to the others by the heat flux, and we gave that sum's delta function a Gaussian's standard deviation of 0.59 meV, which is four spacings of the lower half of the modes. The modes have Bose–Einstein statistics, and the structure is frozen at every temperature. Anharmonicity, the long free paths of sound waves, any electrons' heat and a film's interfaces are left out.", "known_error": "It usually reads low, and it failed its check on changes. For about 35 chalcogenide glasses and films at room temperature, it gave a median of about 0.75 of the measured value, and 0.6 to 1.15 for eight in ten. Most bulk selenides read about 0.7, as did Ge₂Sb₂Te₅, the best-measured film, while one laboratory's films and two Te-rich glasses mostly read high. It followed the changes among bulk Ge–Ga–Se glasses, but among like tellurides it did worse than assuming none. Other temperatures are unchecked, and many such glasses soften or crystallise below 600 K.", "at_300_k_w_per_m_k": 0.202, "along_x_y_and_z_at_300_k_w_per_m_k": [0.215, 0.207, 0.185], "by_temperature_w_per_m_k": {"100 K": 0.164, "150 K": 0.183, "200 K": 0.193, "250 K": 0.199, "300 K": 0.202, "400 K": 0.206, "500 K": 0.208, "600 K": 0.209}}, "dielectric_response": {"method": "Perturbation theory in r²SCAN+rVV10 by our DFT code, on one shifted k-point, with the ions' part from the harmonic modes at Γ. One soft mode can dominate that part in a cell.", "known_error": "These weren't checked against measurements, and defect levels in a quenched cell's gap can inflate them. In 99 chalcogenide cells the electronic constant was a median 6% above that of a method in VASP, and the static one 9%. In this cell, the program warned that the k-points may be too few for this response.", "electronic_dielectric_constant": 11.5, "static_dielectric_constant": 14.5, "mean_born_charges_e": {"Ge": 0.66, "Se": -1.5, "Si": 1.0, "Te": -1.11}}, "run_times": ["r²SCAN+rVV10 relaxation, perturbation theory with a field and Allen–Feldman sums in our DFT code (100 atoms): 753 s on 16 vCPUs (AMD EPYC)."]}